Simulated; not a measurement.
{"formula": "La2O2Se", "space_group": "P6_3/mmc", "property": "Bader charges", "method": {"name": "r²SCAN, with Bader's analysis of the density", "program": "our DFT code", "known_error": "In our tests on over 100 crystals, our DFT code's and VASP's mean charges of an element differed by 0.01 e in the median, and by about 0.3 e at most, in perchlorates, where our DFT code's match a calculation with all the electrons."}, "notes": ["A Bader charge is not an oxidation state: in a salt it's usually smaller, and in an alloy it also counts how the atoms share the space.", "Our own script averages the atoms' charges, and gives any maximum of the density on a bond between two like atoms of a non-metal or metalloid to those atoms.", "The remaining notes are on the crystal's structure and ground state.", "The gap in r²SCAN is typically 20 to 30% too narrow, by our tests."], "values": {"mean_charges_e": {"La": 2.03, "O": -1.37, "Se": -1.31}, "mean_basin_volumes_Å3": {"La": 20.0, "O": 15.6, "Se": 33.4}}, "structure": {"cell": {"a": 4.08, "c": 14.51}, "sites": [["La", "4f", "1/3", "2/3", 0.1049], ["O", "4f", "1/3", "2/3", 0.5616], ["Se", "2b", 0, 0, 0.25]], "relaxed_in": "r²SCAN", "starting_structure": "a calculated one from the Alexandria database"}, "ground_state": {"method": "r²SCAN", "program": "our DFT code", "energy_above_hull_meV_per_atom": 18, "magnetic_order": "none"}, "notes_on_the_results": {"notes": ["The remaining notes are on the crystal's structure and ground state.", "The crystal lies 18 meV per atom above another structure of this formula, a measured one (COD 2310832) in space group P-3m1."]}, "run_times": {"this_property": ["Our DFT code, r²SCAN single point with Bader charges (10 atoms, 243 k-points): 15 s on 4 vCPUs (Intel Xeon)."]}}